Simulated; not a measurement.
{"formula": "ZrMo2O8", "space_group": "P-3m1", "property": "pair of antisites", "of": {"defect": "Mo and Zr on each other's sites", "charge": 0}, "method": {"name": "r²SCAN+rVV10 supercell, relaxed in a fixed cell", "program": "dft", "known_error": "It wasn't checked against measurement; in our tests larger cells changed it by up to 0.52 eV, and may change it by more where the two atoms aren't neighbours or leave their sites."}, "notes": ["Two nearby atoms of unlike elements, from among Mo and Zr, were exchanged in a supercell of 66 atoms that repeats every 10.3 Å, and all atoms were relaxed in the fixed cell.", "Only the neutral defect was calculated, though in a crystal with a gap a charged one may cost less.", "The remaining notes are on the crystal's structure and ground state.", "In a wide-gap oxide of Ti, V, Nb, Ta, Mo or W, the gap in r²SCAN+rVV10 is typically 0 to 15% below the measured edge of absorption, by our tests."], "caution": "The crystal's structure or ground state is in some doubt; see the notes after the results.", "structure": {"cell": {"a": 5.922, "c": 5.526}, "sites": [["Zr", "1a", 0, 0, 0], ["Mo", "2d", "1/3", "2/3", 0.3111], ["O", "2d", "1/3", "2/3", 0.6188], ["O", "6i", 0.1677, 0.8323, 0.2109]], "relaxed_in": "r²SCAN+rVV10", "starting_structure": "a calculated one from the Materials Project"}, "values": {"energy_to_exchange_two_nearby_atoms_eV": 3.42}, "ground_state": {"method": "r²SCAN+rVV10", "program": "dft", "energy_above_hull_meV_per_atom": 33, "magnetic_order": "none"}, "notes_on_the_results": {"notes": ["The pair is Mo–Zr (3.83 Å), whose exchange takes 3.42 eV.", "The mean distance to the atoms that were nearest to each site goes from 1.77 to 2.00 Å with Zr on Mo's site (4 O, which end at 1.82 to 2.16 Å) and from 2.08 to 1.91 Å with Mo on Zr's site (6 O, which end at 1.74 to 2.03 Å). The distances that shorten by 0.4 Å or more, to under 3.6 Å, are 2 O–Zr from 3.44 to 2.77 Å, 4 Mo–O from 3.44 to 2.99 Å, 1 Mo–O from 3.83 to 3.43 Å, 3 O–O from 3.66 to 2.95 Å, 8 O–O from 3.65 to 3.06 Å, 4 O–O from 3.65 to 3.19 Å and 2 more, which may include new bonds. In all, 3 O move by 0.6 to 0.7 Å.", "The crystal's gap in r²SCAN+rVV10 is 3.61 eV, and the swap leaves 6.0 electrons in it, about 0.9 eV above the valence band, and 2.0 empty states in it, about 2.6 eV above the valence band, and 4.0 empty states in it, about 3.0 eV above the valence band. Further filled levels lie up to about 0.3 eV above the valence band.", "The swap is set against the supercell relaxed without it, which lies 0.17 eV under the undistorted crystal. A learned potential (PET-OMat) finds the crystal itself ready to distort, as DFT does, so DFT started from the undistorted crystal. Other minima weren't looked for, and one may be lower.", "The remaining notes are on the crystal's structure and ground state.", "The crystal lies 33 meV per atom above another structure of this formula, a measured one (COD 1540280) in space group C2/c."]}, "run_times": {"this_property": ["The learned potential PET-OMat, relaxations of a supercell with an antisite pair (66 atoms, 1 defect position): 68 s on 16 vCPUs (AMD EPYC).", "r²SCAN+rVV10 relaxation in a fixed cell, 2 runs (66 atoms, 2×2×2 k-mesh): 37 s (10 steps) and 49 s (13 steps) on 16 vCPUs (AMD EPYC).", "r²SCAN+rVV10 single point, 4 runs (66 atoms): from 25 s (2×2×2 k-mesh, spin-polarised) to 35 s (3×3×3 k-mesh) on 16 vCPUs (AMD EPYC), summing to 1.9 min.", "r²SCAN+rVV10 single point, 2 runs (11 atoms): 6 s (48 k-points) and 8 s (162 k-points) on 4 vCPUs (AMD EPYC).", "Together these used 73 vCPU-minutes.", "Its runs, timed or not, include those on the perfect crystal."]}}